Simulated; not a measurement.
{"formula": "KVO2(SeO4)·3H2O", "space_group": "P2_1", "property": "point defect", "of": {"defect": "O vacancy", "site_is_one_of": [["O", "2a", 0.0451, 0.2967, 0.1462], ["O", "2a", 0.0574, 0.5613, 0.2831], ["O", "2a", 0.1687, 0.8765, 0.5642], ["O", "2a", 0.1893, 0.208, 0.5261], ["O", "2a", 0.2038, 0.4664, 0.6964], ["O", "2a", 0.374, 0.7159, 0.2167], ["O", "2a", 0.4255, 0.4084, 0.415], ["O", "2a", 0.4595, 0.692, 0.7906], ["O", "2a", 0.4589, 0.9501, 0.938]]}, "method": {"name": "r²SCAN supercell at one k-point, searched from several starting structures in PBEsol, corrected for its size, and set against HSE06's band edges", "program": "VASP 6.6.1, with our DFT code for the band edges and the permittivity, and pydefect 0.10.1 for the correction", "known_error": "Seven anion vacancies' levels were 0.6 eV from measured ones on average; formation energies were 0.5 eV off for Schottky and Frenkel pairs, nearly all in halides, and a like calculation of neutral oxygen vacancies was 0.8 eV off."}, "notes": ["Only the nearest neighbours are listed, so longer bonds may be left out.", "The remaining notes are on the crystal's structure and ground state.", "In a chromate or an alkali metal's vanadate, the gap in r²SCAN can be too wide, as four were by 15 to 23% in our tests."], "caution": "Some of these results are doubtful; see the notes after them.", "structure": {"cell": {"a": 6.36, "b": 9.784, "c": 6.654, "beta": 107.19}, "sites": [["K", "2a", 0.185, 0.0035, 0.1781], ["V", "2a", 0.1196, 0.3487, 0.3868], ["H", "2a", 0.0355, 0.1164, 0.6537], ["H", "2a", 0.1809, 0.6194, 0.2698], ["H", "2a", 0.2673, 0.5573, 0.6938], ["H", "2a", 0.3098, 0.4246, 0.8178], ["H", "2a", 0.3914, 0.6843, 0.0844], ["H", "2a", 0.4785, 0.206, 0.6853], ["Se", "2a", 0.42, 0.8535, 0.7329], ["O", "2a", 0.0451, 0.2967, 0.1462], ["O", "2a", 0.0574, 0.5613, 0.2831], ["O", "2a", 0.1687, 0.8765, 0.5642], ["O", "2a", 0.1893, 0.208, 0.5261], ["O", "2a", 0.2038, 0.4664, 0.6964], ["O", "2a", 0.374, 0.7159, 0.2167], ["O", "2a", 0.4255, 0.4084, 0.415], ["O", "2a", 0.4595, 0.692, 0.7906], ["O", "2a", 0.4589, 0.9501, 0.938]], "relaxed_in": "r²SCAN", "starting_structure": "a calculated one from the Materials Project"}, "values": {"stable_charges": null, "transition_levels": null, "formation_energy_with_fermi_level_at_valence_band_top_eV": null, "formation_energy_with_fermi_level_in_mid_gap_eV": null}, "ground_state": {"method": "r²SCAN", "program": "our DFT code", "energy_above_hull_meV_per_atom": 3, "magnetic_order": "none"}, "notes_on_the_results": {"notes": ["Charges from +2 to 0 were calculated, in a supercell of 108 atoms whose images lie 9.8 Å apart. There, at one mean-value k-point, away from Γ, VASP relaxed ten defect structures with PBEsol, and then, with r²SCAN, the best at each charge that the defect held. A relaxation stops, often at its first step in the second functional, once it is predicted to gain under 4 meV more in the first or 8 meV in the second, and that gain is counted. One that runs out of steps may have up to 50 meV left. The size correction (after Kumagai and Oba) uses a static permittivity of 5.8 to 8.2 by axis. Of the nine sites that O has, only three were calculated.", "The band edges are HSE06's, by our DFT code, 4.6 eV apart. Aligned by the mean electrostatic potential, HSE06's valence-band top lies 0.78 eV below r²SCAN's, and its conduction-band bottom 0.62 eV above r²SCAN's, whose gap is 3.20 eV with the supercell's settings. Unless it is said below, a deep level stays put while those edges move, so its depth changes by that edge's shift.", "The defect's levels aren't settled, since at a charge of +1 and 0 a run didn't finish or didn't settle.", "The study goes on without counting those runs of the defect, so none of the numbers below is settled. As the Fermi level rises through the gap, the defect's charge goes from +2 to +1, then 0. (+2/+1) lies 1.71 eV above the valence-band top and 2.89 eV below the conduction-band bottom: its electron traps itself on a single V (one with 6 O neighbours). That comes from the closed shell's own orbital, counted from the band edge, which avoids the self-interaction that spreads such a carrier. This level moves with that edge, so HSE06's shift is no part of its depth. (+1/0) isn't settled: it comes out 4.06 eV above the valence-band top and 0.54 eV below the conduction-band bottom, but would move towards the trapped electron's level by as much as that one is too deep. The crossing (+2/0) doesn't depend on that, and lies 2.89 eV above the valence-band top.", "At a charge of +2, one H atom nearby moves 1.6 Å away from the site, and then has 1 O at 1.00 Å, while one other H atom moves 1.4 Å away from the site. At a charge of 0, its 2 nearest H (at first 0.97 Å away) move about 0.6 Å inwards. At a charge of +1 the defect has the trapped electron. 86% of its orbital is on one V. The V's 6 bonds to O, of 1.60 to 2.27 Å, lengthen by between 0.01 and 0.08 Å. Farther out, one H at 2.40 Å moves most, by 1.11 Å.", "Formation energy, not settled: 1.37 eV with the Fermi level in mid-gap (−2.65 eV at the valence-band top and 3.13 eV at the conduction-band bottom), with a chemical potential, counted from the element at 0 K, of −0.21 eV for O, in equilibrium with solid KV₃O₈ from the Materials Project, solid KHSeO₄ from the Materials Project, solid H₂O from the Materials Project, solid V₂O₅ from our own calculations and solid KV₃O₆(SeO₃)₂ from the Materials Project. By these energies the crystal can't form from H₂ and O₂ at 1000 K and 1 bar (−0.71 eV for H and −1.10 eV for O), so, of the growths that its competing phases allow, the one that needs the least of those gases is taken, whether or not it is the best. Where the energy is below zero, the defect would form until it had moved the Fermi level. These energies put the crystal 3 meV per atom above its competing phases of other formulas, which is within the functional's error, so it is taken as level with them, which narrows the chemical potentials' range or fixes them.", "At a charge of +1 the defect can capture a hole from the valence-band top, which frees 1.71 eV. Its luminescence isn't settled, since its levels aren't, so these numbers are only for information. The atoms then move, by 4.1 amu^½ Å in mass-weighted distance, and give 1.01 eV to phonons, so the emission peaks at 0.70 eV. Of that relaxation, 0.42 eV is the correction for the cell's size, mostly for the ions' polarisation beyond it. The motion and its forces are only those within the cell. By the forces that set off that motion, the phonons' mean energy is 109 meV, and so the Huang–Rhys factor is 9.3. That makes the band 0.78 eV wide at half its height in the cold, and 0.80 eV at 300 K. The two states' parabolas cross 0.12 eV up, which is the classical barrier to capture without light. Any error in HSE06's gap passes into these energies.", "At a charge of +1 and 0 at least one starting structure didn't settle, or rearranged the whole cell, and is left out. It didn't settle on every site, so a lower one may have been missed. No run was made at a negative charge, since the search stops where PBEsol shows no level of the defect's own for more electrons, so such a state isn't ruled out."]}, "run_times": {"this_property": ["Our DFT code, r²SCAN single point (36 atoms, 24 k-points): 12 s on 4 vCPUs (AMD EPYC).", "Our DFT code, HSE06 single point with band energies (36 atoms, 12 k-points, bands at 2 k-points): 1.8 min on 16 vCPUs (Intel Xeon).", "Our DFT code, r²SCAN single point with band energies (36 atoms, 60 k-points, bands at 4 k-points): 15 s on 16 vCPUs (Intel Xeon).", "Our DFT code, r²SCAN DFPT Γ-point phonons, permittivity and Born charges with their ground state (36 atoms, 24 k-points, further k-points of its own for the field's response): 4.2 min on 16 vCPUs (Intel Xeon).", "pydefect, finite-size charge corrections, 10 runs: 2 to 5 s each on 4 vCPUs, summing to 30 s.", "Its runs, timed or not, include those on the perfect crystal, and any on an element, but not those behind its hull of competing phases."]}}